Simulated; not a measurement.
{"formula": "GeSiO4", "space_group": "P3_121", "property": "point defect", "of": {"defect": "Ge on Si's site"}, "method": {"name": "r²SCAN supercell at one k-point, searched from several starting structures in PBEsol, corrected for its size, and set against HSE06's band edges", "program": "VASP 6.6.1, with our DFT code for the band edges and the permittivity, and pydefect 0.10.1 for the correction", "known_error": "This sort of defect wasn't checked systematically, but donors' levels deeper than 0.1 eV were 0.4 eV from measured ones on average, and anion vacancies' 0.6 eV; formation energies were 0.5 eV off for Schottky and Frenkel pairs, nearly all in halides, and a like calculation of neutral oxygen vacancies was 0.8 eV off."}, "notes": ["Charges from +2 to −2 were calculated, in a supercell of 72 atoms whose images lie 9.9 Å apart. There, at one mean-value k-point, away from Γ, VASP relaxed 15 defect structures with PBEsol, and then, with r²SCAN, the best at each charge that the defect held. A relaxation stops, often at its first step in the second functional, once it is predicted to gain under 4 meV more in the first or 8 meV in the second, and that gain is counted. One that runs out of steps may have up to 50 meV left. The size correction (after Kumagai and Oba) uses a static permittivity of 5.1 to 5.3 by axis.", "O₂ is taken as no richer than at 1000 K and 1 bar, and all else is at 0 K.", "An electron that might trap itself beside it wasn't sought. Only the nearest neighbours are listed, so longer bonds may be left out. HSE06 often makes so wide a gap too narrow, by a few tenths of an eV or, in the widest, by over 2 eV, so levels may lie further from one edge or both than is given, and one just inside the true gap may be missed. The edges' error also passes into the formation energies of charged states, and of those with a shallow or localised carrier.", "The remaining notes are on the crystal's structure and ground state.", "The gap in r²SCAN is typically 20 to 30% too narrow, by our tests."], "caution": "Some of these results are doubtful; see the notes after them.", "values": {"host_band_gap_eV": 6.5, "stable_charges": [0], "further_charges_may_be_stable": true, "transition_levels": [], "formation_energy_with_fermi_level_at_valence_band_top_eV": {"0": 0.31}, "formation_energy_with_fermi_level_in_mid_gap_eV": 0.31, "growth_for_these_energies": {"favours_the_defect": "most", "chemical_potentials_from_elements_at_0_K_eV": {"Ge": -3.25, "Si": -6.86}, "in_equilibrium_with": ["the phases into which the crystal would decompose, in its place", "solid GeO₂ from the Materials Project"]}}, "structure": {"cell": {"a": 4.95, "c": 11.063}, "sites": [["Ge", "3a", 0.4577, 0, "1/3"], ["Si", "3b", 0.4588, 0, "5/6"], ["O", "6c", 0.1063, 0.7015, 0.2791], ["O", "6c", 0.1254, 0.7195, 0.7867]], "relaxed_in": "r²SCAN", "starting_structure": "an ordered model of a disordered alloy, made by putting other elements into a structure from the Materials Project or the Crystallography Open Database and relaxing it with the learned potential PET-OMat"}, "ground_state": {"method": "r²SCAN", "program": "our DFT code", "energy_above_hull_meV_per_atom": 41, "magnetic_order": "none"}, "notes_on_the_results": {"notes": ["Aligned by the mean electrostatic potential, HSE06's valence-band top lies 0.86 eV below r²SCAN's, and its conduction-band bottom 0.36 eV above r²SCAN's, whose gap is 5.28 eV with the supercell's settings. Unless it is said below, a deep level stays put while those edges move, so its depth changes by that edge's shift.", "At a charge of 0, it has 4 O at 1.76 Å, where Si had 4 O at 1.62 Å. At a charge of −2, it has 3 O at 1.83 Å, where Si had 4 O at 1.62 Å, and lies 0.3 Å off the site, and one O atom has moved 1.3 Å away from the defect's site. At a charge of +1 the defect has the localised hole. 83% of its orbital is on one O. The O's 2 bonds to Ge, of 1.76 Å, lengthen by 0.12 Å.", "These energies put the crystal 41 meV per atom above its competing phases of other formulas, so it is taken as level with them, which narrows the chemical potentials' range or fixes them.", "The following capture's numbers are only for information, and aren't settled, since the energy of one of its two charges isn't. At a charge of +1 the defect can capture an electron from the conduction-band bottom, which frees 5.69 eV. The atoms then move, by 2.6 amu^½ Å in mass-weighted distance, and give 1.39 eV to phonons, so the emission peaks at 4.31 eV. Of that relaxation, 0.36 eV is the correction for the cell's size, mostly for the ions' polarisation beyond it. The motion and its forces are only those within the cell. By the forces that set off that motion, the phonons' mean energy is 64 meV, and so the Huang–Rhys factor is 22. That makes the band 0.70 eV wide at half its height in the cold, and 0.76 eV at 300 K. The two states' parabolas cross 3.3 eV up, which is the classical barrier to capture without light. Any error in HSE06's gap passes into these energies.", "At a charge of −2, but for the move of the conduction-band bottom to HSE06's, electrons are bound hardly more deeply than in the perfect crystal, if at all, and may lie on the host. So that charge isn't counted. A hole traps itself beside it by 0.81 eV, and in the perfect crystal by 0.80 eV, so the defect hardly binds it, and the energy and levels at a charge of +1 aren't counted. Whether a charge more negative than 0 is stable isn't known, since that turns on an energy that this method can't give.", "These numbers aren't settled, and are only for information. With the Fermi level at the valence-band top, the formation energy came out at −0.50 eV at a charge of +1, 7.13 eV at −1 and 12.25 eV at −2. A localised carrier's energy is from an orbital of the distorted cell without it, and moves with its band edge from r²SCAN to HSE06. Counted from the valence-band top, the runs put the level (+1/0) at 0.81 eV and the level (0/−2) at 5.97 eV."]}, "run_times": {"this_property": ["Our DFT code, r²SCAN single point (18 atoms, 50 k-points): 7 s on 4 vCPUs (AMD EPYC).", "Our DFT code, HSE06 single point with band energies (18 atoms, 36 k-points, bands at 1 k-point): 31 s on 16 vCPUs (AMD EPYC).", "Our DFT code, r²SCAN single point with band energies (18 atoms, 108 k-points, bands at 4 k-points): 14 s on 4 vCPUs (AMD EPYC).", "Our DFT code, r²SCAN DFPT Γ-point phonons, permittivity and Born charges with their ground state (18 atoms, 50 k-points, 50-point k-mesh for the density and further k-points of its own for the field's response): 34 s on 16 vCPUs (AMD EPYC).", "pydefect, finite-size charge corrections, 19 runs: 2 to 3 s each on 4 vCPUs (AMD EPYC), summing to 44 s.", "Its runs, timed or not, include those on the perfect crystal, and any on an element, but not those behind its hull of competing phases."]}}